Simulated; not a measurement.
{"formula": "LiAl", "space_group": "Fd-3m", "property": "Seebeck coefficient against doping and temperature", "of": {"carriers": "holes"}, "method": {"name": "Boltzmann equation at a constant relaxation time, on HSE06's bands with spin–orbit coupling, as our own script fitted them to its levels and r²SCAN's", "program": "The DFT code and BoltzTraP2 26.3.1", "known_error": "In our tests on five undoped semimetals at 300 K, it had the wrong sign in two, and missed the measured coefficients by 8 to 79 μV/K, while it gave another, Fe₂VAl, a false gap of about 1 eV. In later tests with the DFT code on ScAs and WSi₂, whose bands overlap by over 1 eV, it had the right signs, and missed their small coefficients by up to 7 μV/K. Our only test on a doped crystal whose bands overlap by over 0.1 eV in r²SCAN was Cu₃SbSe₄, which is really a semiconductor, and there it missed measured coefficients by up to 370 μV/K."}, "notes": ["BoltzTraP2 interpolated the bands from 669 k-points that symmetry leaves distinct, and misses further points near the edges by about 2 meV.", "Each mass is that of one parabolic band with as many holes and the same conductivity or Seebeck coefficient. Those are of the holes alone, and count the undoped crystal's own among them.", "While one sign of carrier conducts, the coefficient depends on how the relaxation time changes with energy, and not on its length. The second set of values has scattering in proportion to the density of states, which in doped crystals missed measurements by more, nearly always falling short, and sometimes had the wrong sign. Among undoped semimetals it had the measured sign in CoSi, NbP, NbAs, TaAs and ScAs, but on r²SCAN's bands not in Fe₂VAl.", "Doping only moves the Fermi level in the static crystal's bands, which is crude at 10²¹ per cm³. Phonon drag and polarons are left out, and whether the crystal can be so doped or so heated isn't calculated."], "caution": "Some of these results are doubtful; see the notes after them.", "values": {"net_doping_per_cm3": [1e+18, 1e+19, 1e+20, 1e+21], "seebeck_coefficient_microvolt_per_K": {"300 K": [-15, -15, -12, 18], "600 K": [-19, -19, -14, 31], "900 K": [-22, -21, -15, 35]}, "seebeck_coefficient_with_scattering_by_density_of_states_microvolt_per_K": {"300 K": [47, 48, 56, 9], "600 K": [73, 73, 74, 26], "900 K": [72, 72, 71, 38]}, "conductivity_over_relaxation_time_1e18_per_ohm_m_s": {"300 K": [110, 110, 100, 140], "600 K": [120, 120, 120, 150], "900 K": [130, 130, 130, 150]}, "undoped_seebeck_coefficient_microvolt_per_K": {"300 K": -15, "600 K": -19, "900 K": -22}, "undoped_seebeck_coefficient_with_scattering_by_density_of_states_microvolt_per_K": {"300 K": 47, "600 K": 73, "900 K": 72}, "undoped_conductivity_over_relaxation_time_1e18_per_ohm_m_s": {"300 K": 110, "600 K": 120, "900 K": 130}, "undoped_carriers_of_each_sign_per_cm3": {"300 K": 4e+20, "600 K": 4.6e+20, "900 K": 5.4e+20}, "fermi_level_below_the_valence_band_top_eV": {"300 K": [0.23, 0.23, 0.24, 0.44], "600 K": [0.24, 0.24, 0.26, 0.44], "900 K": [0.27, 0.27, 0.28, 0.45]}, "conductivity_mass_in_electron_masses": {"300 K": [0.15, 0.15, 0.16, 0.2], "600 K": [0.16, 0.16, 0.17, 0.2], "900 K": [0.17, 0.17, 0.18, 0.2]}, "seebeck_mass_in_electron_masses": {"300 K": [0.59, 0.59, 0.58, 0.6], "600 K": [0.6, 0.6, 0.6, 0.61], "900 K": [0.61, 0.61, 0.61, 0.62]}, "highest_power_factor_over_relaxation_time_1e10_W_per_m_K2_s": {"300 K": 4.5, "600 K": 14, "900 K": 19}, "doping_at_that_power_factor_per_cm3": {"300 K": 1e+21, "600 K": 1e+21, "900 K": 1e+21}, "seebeck_coefficient_at_that_power_factor_microvolt_per_K": {"300 K": 18, "600 K": 31, "900 K": 35}, "overlap_of_these_bands_eV": 0.31}, "structure": {"origin_choice": 2, "cell": {"a": 6.343}, "sites": [["Li", "8a", 0.125, 0.125, 0.125], ["Al", "8b", 0.375, 0.375, 0.375]], "relaxed_in": "r²SCAN", "starting_structure": "a calculated one from the Materials Project"}, "ground_state": {"method": "r²SCAN", "program": "dft", "energy_above_hull_meV_per_atom": 0, "magnetic_order": "none"}, "notes_on_the_results": {"notes": ["The bands are r²SCAN's, corrected by a fit to HSE06's own levels at 58 k-points. Near the edges the fit misses a point that is left out of it by about 1 meV, on average.", "The bands have an overlap of 0.31 eV, against an overlap of 0.40 eV in r²SCAN with spin–orbit coupling. A narrow gap or an overlap can change much with the method, and these results with it.", "Within 0.3 eV of their top, the valence bands have maxima at a point near k = (0.13, 0.13, 0) (12 valleys), at Γ (one valley, 0.01 eV lower) and at Γ (one valley, 0.03 eV lower). Here k is in the reciprocal axes of the conventional cell. Valleys with a barrier of under 15 meV between them count as one.", "If the real crystal has a gap, even HSE06 may leave it too narrow or closed, since the structure was relaxed without one, which can move the bonds that set it.", "The undoped crystal's own electrons and holes change the coefficient by 10 μV/K or more up to 10²⁰ per cm³ at 300 K, up to 10²⁰ at 600 K and up to 10²¹ at 900 K, and the second set's often at heavier doping and lower temperature too. Those values, of which some even have their sign reversed, hang on the overlap, and on giving electrons and holes the same relaxation time.", "The undoped values hang on the overlap, and the coefficient above all on the assumption that electrons and holes have the same relaxation time. At 300, 600 and 900 K the two sets disagree even in its sign, so the bands alone don't settle it.", "The highest power factor is sought among the dopings of 10¹⁷ to 10²¹ per cm³ that give the coefficient the carriers' own sign, and leave the Fermi level within 0.5 eV of the overlap. At 600 and 900 K it is still rising at one of those limits. At 300, 600 and 900 K its coefficient is under 100 μV/K in size, so the carriers' own conduction of heat would leave a poor thermoelectric."]}, "run_times": {"this_property": ["r²SCAN+SOC single point with band energies, 5 runs (4 atoms, 9×9×9 k-mesh): from 7 s (bands at 35 k-points) to 10 s (bands at 42 k-points) on 4 vCPUs (AMD EPYC), summing to 38 s.", "r²SCAN+SOC single point with band energies, 3 runs (4 atoms, 9×9×9 k-mesh): from 8 s to 9 s (both of those: bands at 253 k-points) on 16 vCPUs (AMD EPYC), summing to 26 s.", "Gaussian-process model of a hybrid's correction to the bands, 3 runs: 2 s each on 4 vCPUs (AMD EPYC), summing to 6 s.", "HSE06+SOC single point with band energies, 2 runs (4 atoms, 5×5×5 k-mesh, light settings): 8 s (bands at 28 k-points) and 8 s (bands at 20 k-points) on 16 vCPUs (AMD EPYC).", "BoltzTraP2, band interpolation and Boltzmann transport (4 atoms, 6 bands, 669 irreducible k-points): 36 s on 4 vCPUs (AMD EPYC).", "BoltzTraP2, band interpolation and search for valleys (4 atoms, 6 bands, 669 irreducible k-points): 41 s on 4 vCPUs (AMD EPYC).", "Together these used 19 vCPU-minutes."]}}